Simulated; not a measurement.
{"fragment": "TiCpNCl3", "formula": "TiC5H5NCl3", "abbreviations": {"Cp": "cyclopentadienyl, C5H5"}, "face": "TiN(100)", "about": "Part of a network of reactions for the thermal atomic layer deposition of TiN on itself. The slab was cut from the crystal at rev-vdW-DF2's lattice (a = 4.230 Å), and is 6.4 Å thick, with its lowest 50% of atoms held and N and Ti outermost. In rev-vdW-DF2 it had the lowest surface energy of 6 endings with the film's own formula, of 6 low-index faces that aren't polar, each in its smallest cell. In rev-vdW-DF2's tests of this slab with Cl, CO and an adatom, a finer k-mesh than the energies' moved an energy of adsorption by up to 0.03 eV (1.4%), a wider cell (where the site was the same) by 0.010 eV (0.5%), and more held layers by 0.12 eV (6.2%), where the percentages are of those energies' mean size. Its low work function can bring the program's warning of density in the vacuum, but 7.5 Å more vacuum moved the energies of NH₃, NH₂ and Br by under 0.001 eV (0.1% of their binding). Vibrations are taken on a rigid slab, so by the reduced mass the stretch of a bond to one of its N, other than H's, can be a quarter or more too low.", "method": "Plane-wave PAW DFT. rev-vdW-DF2 made the structures and vibrations, from starts that learned potentials proposed, and r²SCAN+rVV10, optB88-vdW and RPBE are single points on those structures. optB88-vdW is close kin to rev-vdW-DF2, so their agreement shows little, and RPBE has no dispersion, so it binds large fragments too weakly. A star marks what is adsorbed. Each fragment is alone in its cell on a clean face, where a film that grows is crowded and rough. Energies are electronic, with no zero-point energy unless they say so. The slab is Ti60N60, with its lowest 60 atoms held, in a cell of 1.34 nm² by 25 Å, with a dipole correction. Its k-mesh is 2×2 shifted for structures and 2×2 shifted for energies, which are extrapolated from a Gaussian smearing of 0.2 eV. Each energy had a search for lower electronic states. rev-vdW-DF2's also tested for a magnet, and the other methods have spin only where it found one. Free molecules and solids were relaxed in rev-vdW-DF2 too, in cells and meshes of their own, and each method has one cutoff for them and the slab. Atoms count as bonded within 1.22 times the sum of their covalent radii plus 0.1 Å, and hollows of different stacking aren't told apart. Wavenumbers are with the slab held still, so by the reduced mass the stretch of a bond to one of its atoms is too low, by up to about half where that atom is much the lighter.", "search": "The learned potential PET-MAD relaxed 112 starts, which were made by docking it at random sites. It then tried 96 changes to the lowest. Another learned potential relaxed 144 more starts. DFT relaxed 3 of the proposed structures.", "known_errors": ["Against 9 binding energies of H, O and small molecules on Ru, Rh and Ir, derived from measurements, the mean absolute error was 0.33 eV (29% of the mean size) in rev-vdW-DF2, 0.49 (43%) in r²SCAN+rVV10, 0.33 (29%) in optB88-vdW and 0.29 (25%) in RPBE. In rev-vdW-DF2, all of them were too strong. RPBE's error is mostly that of NH₃ and two alkanes, which it binds too weakly or not at all. In rev-vdW-DF2, 7 differences between them of over 0.2 eV (0.61 on average) were 25% off, and 100% had the right sign. So rev-vdW-DF2 missed our pass mark (0.2 eV and 25%, with differences under 50% off and 85% right in sign). Trends between faces are barely tested. No measured case had a halogen, a precursor or a large ligand, or was on Mo or a compound.", "In all 26 whole reactions that were checked against tabulated enthalpies (of metal halides, carbonyls and RuO₄), all four methods put the way from the gaseous precursor to the film too far uphill, by a mean 1.6 to 1.9 eV a molecule (47% to 57% of the mean size). Their spread doesn't show this error, and how it's shared among the steps is unknown.", "A random 75 early fragments were searched again, about three times as hard and from another seed. In rev-vdW-DF2 that found a state over 0.1 eV lower (3% of a mean formation energy) in 6 of them, by at most 0.8 eV. The larger ones among them had had about 50 to 65 starts on PET-MAD, where later ones have 112."], "first_starts_that_became_something_else_on_PET-MAD": {"TiCpNCl2* + Cl*": 33, "Ti(cyclo[CH(N)CHCHCHCH])Cl3*": 18, "Ti(NCl)CpCl2*": 16, "Ti([CH]1[CH][CH]2[N][CH]2[CH]1)Cl3*": 9, "others": 8}, "formation_energy_eV": {"reaction": "Ti(solid) + 5 CH4(g) + 3 HCl(g) + NH3(g) → TiCpNCl3* + 10.5 H2(g)", "rev-vdW-DF2": -1.32, "r²SCAN+rVV10": -1.5, "optB88-vdW": -1.98, "RPBE": 1.37, "range": "3.35 eV, 217% of their mean size (0.66 eV without RPBE)", "signs": "differ, but only by RPBE's"}, "in_rev-vdW-DF2": {"bonded": "Ti to 1 Ti; Cl to 1 Ti (×3); N to 1 Ti", "bonds_to_the_slab_Å": {"Ti1–Ti(s)": [3.19], "Cl12–Ti(s)": [2.49], "Cl13–Ti(s)": [2.5], "Cl14–Ti(s)": [2.47], "N15–Ti(s)": [1.81]}, "own_bonds_Å": {"Ti1–C2": 2.35, "Ti1–C4": 2.43, "C2–C4": 1.42, "Ti1–C6": 2.48, "C4–C6": 1.41, "Ti1–C8": 2.42, "C6–C8": 1.42, "Ti1–C10": 2.35, "C2–C10": 1.42, "C8–C10": 1.42, "Ti1–Cl12": 2.51, "Ti1–Cl13": 2.5, "Ti1–Cl14": 2.66, "Ti1–N15": 1.78}, "bader_charge_e": -1.67, "bader_charges_e": {"Ti1": 1.83, "C2": -0.14, "C4": -0.12, "C6": -0.11, "C8": -0.12, "C10": -0.12, "Cl12": -0.66, "Cl13": -0.66, "Cl14": -0.68, "N15": -1.17}, "work_function_eV": {"clean": 3.18, "with_it": 4.04}, "d_band_centre_of_the_bonded_atoms_when_clean_eV": 0.79, "largest_move_of_a_slab_atom_Å": 0.48, "wavenumbers_cm-1": "32 57 58 83 96 119 125 148 168 171 209 215 222 242 244 264 270 313 377 562 593 600 788 797 817 830 830 835 891 901 1006 1016 1055 1058 1131 1254 1358 1369 1428 1439 3141 3145 3157 3158 3169", "poses_and_their_eV_above_it_on_the_structures_mesh": [["Ti to 1 Ti; Cl to 1 Ti (×3); N to 1 Ti", 0.0], ["Ti to 1 Ti; Cl to 1 Ti (×3); N to 2 Ti", 0.82]], "structure_Å": "Ti1 0.00 0.00 3.07; C2 -0.37 1.31 4.99; H3 -0.53 2.37 4.81; C4 0.89 0.68 5.23; H5 1.85 1.18 5.25; C6 0.67 -0.71 5.35; H7 1.44 -1.47 5.48; C8 -0.72 -0.95 5.18; H9 -1.20 -1.92 5.19; C10 -1.36 0.30 4.97; H11 -2.42 0.45 4.78; Cl12 1.58 1.84 2.44; Cl13 -0.87 -2.26 2.44; Cl14 2.22 -1.32 2.47; N15 -1.30 0.78 2.14; Ti(s) -1.40 0.85 0.33; Ti(s) 1.51 1.59 -0.04; Ti(s) -0.68 -2.07 -0.04; Ti(s) 2.25 -1.34 0.00"}, "run_times": ["a search for a fragment's poses with the learned potential PET-MAD (135 atoms): 917 s on 16 vCPUs (AMD EPYC).", "relaxations with a learned potential, and not DFT (135 atoms): 43 s on one shared H100.", "rev-vdW-DF2 relaxation of a slab, 4 runs (120 to 135 atoms): 53 to 786 s each on 16 vCPUs (AMD EPYC, Intel Xeon).", "rev-vdW-DF2 single point on a slab, with a search for lower electronic states, 3 runs (120 to 135 atoms): 85 to 949 s each on 16 vCPUs (AMD EPYC, Intel Xeon).", "r²SCAN+rVV10 single point on a slab, with a search for lower electronic states, 2 runs (120 to 135 atoms): 203 to 297 s each on 16 vCPUs (AMD EPYC, Intel Xeon).", "optB88-vdW single point on a slab, with a search for lower electronic states, 2 runs (120 to 135 atoms): 63 to 104 s each on 16 vCPUs (AMD EPYC, Intel Xeon).", "RPBE single point on a slab, with a search for lower electronic states, 2 runs (120 to 135 atoms): 45 to 52 s each on 16 vCPUs (AMD EPYC, Intel Xeon).", "rev-vdW-DF2 force constants of an adsorbate by finite differences in the DFT code, 3 runs (135 atoms): 692 to 2,850 s each on 16 vCPUs (AMD EPYC, Intel Xeon)."]}